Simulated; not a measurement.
{"formula": "La2Ag4Al5", "space_group": "Fmmm", "property": "relaxed structure and formation energy", "method": {"name": "r²SCAN", "program": "dft", "known_error": "On alloys and other crystals with few anions or none in our tests, it missed measured formation enthalpies by 0.05 eV per atom and volumes by 1.5% on average. Its competing phases and elements may have used any of our builds. Put on one zero, their energies agreed within 0.13 meV per atom in nine of ten, but about one magnetic run in fifty ended in another state."}, "notes": ["A learned potential took the relaxation's first steps, and DFT finished it. No distortion of lower symmetry was looked for, except any that an order of spins or orbitals brings, so the crystal may be unstable against one.", "The hull is built from a list of measured and predicted phases of these elements, in the same method. Most of those were relaxed by a learned potential and then loosely by DFT, which in a few left the potential's cell as it was.", "In our tests the cohesive energies of 22 transition metals missed by 0.4 eV per atom on average, and a compound carries its elements' errors in proportion.", "The states at the Fermi level are averaged over about 0.1 eV.", "A label such as Al1 counts that element's sites, in the structure's order.", "The formation energy is relative to double hcp La, fcc Ag and fcc Al.", "Our list of phases has no other structure of this formula, so none was compared."], "structure": {"cell": {"a": 5.536, "b": 9.812, "c": 17.094}, "sites": [["La", "8i", 0, 0, 0.3789], ["Ag", "16m", 0, 0.1635, 0.1303], ["Al", "4a", 0, 0, 0], ["Al", "8e", 0.25, 0.25, 0], ["Al", "8f", 0.25, 0.25, 0.25]], "relaxed_in": "r²SCAN", "before_relaxation": {"source": "a calculated one from the Alexandria database", "space_group": "Fmmm", "cell": {"a": 5.583, "b": 9.766, "c": 17.282}, "sites": [["La", "8i", 0, 0, 0.3816], ["Ag", "16m", 0, 0.1622, 0.1309], ["Al", "4a", 0, 0, 0], ["Al", "8e", 0.25, 0.25, 0], ["Al", "8f", 0.25, 0.25, 0.25]]}}, "values": {"formation_energy_eV_per_atom": -0.337, "energy_above_hull_meV_per_atom": 76, "cohesive_energy_eV_per_atom": 3.73, "band_gap_eV": 0.0, "states_at_fermi_level_per_eV_per_atom": 0.35, "unenhanced_sommerfeld_coefficient_mJ_per_K2_per_mol_of_atoms": 0.82, "density_g_per_cm3": 6.04, "volume_Å3_per_atom": 21.1, "magnetic_order": "none", "dimensions_of_bonding": 3, "is_polar": false, "nearest_neighbours_Å": {"Ag–Al": 2.61, "La–Ag": 3.2}, "neighbours": {"La": "6 Ag (4 at 3.20 and 2 at 3.31 Å), 10 Al (2 at 3.46, 4 at 3.50 and 4 at 3.58 Å) and 1 La at 4.14 Å", "Ag": "5 Al (2 at 2.61, 1 at 2.75 and 2 at 2.76 Å), 3 La (2 at 3.20 and 1 at 3.31 Å) and 3 Ag (1 at 3.21 and 2 at 3.25 Å)", "Al1": "4 Ag at 2.75 Å, 4 Al at 2.82 Å and 4 La at 3.46 Å [icosahedron]", "Al2": "4 Ag at 2.76 Å, 4 Al (2 at 2.77 and 2 at 2.82 Å) and 4 La at 3.50 Å [icosahedron]", "Al3": "4 Ag at 2.61 Å, 2 Al at 2.77 Å and 4 La at 3.58 Å"}, "lowest_mixture_of_other_formulas": [{"formula": "La2Ag5Al5", "space_group": "Pmmm", "share_of_atoms": 0.727, "formation_energy_eV_per_atom": -0.394, "structure_is_from": "Alexandria"}, {"formula": "LaAgAl3", "space_group": "Cmcm", "share_of_atoms": 0.227, "formation_energy_eV_per_atom": -0.469, "structure_is_from": "Alexandria"}, {"formula": "LaAgAl", "space_group": "Imm2", "share_of_atoms": 0.045, "formation_energy_eV_per_atom": -0.439, "structure_is_by_analogy": true}], "energy_above_that_mixture_meV_per_atom": 76}, "notes_on_the_results": {"notes": ["No lower state came from starting with parallel or opposed spins."]}, "run_times": {"relaxation_and_ground_state": ["The learned potential PET-MAD, first guess at the structure, which DFT may not use (11 atoms): 16 s on 4 vCPUs (AMD EPYC).", "r²SCAN single point, 7 runs (11 atoms): from 17 s (160 k-points, light settings) to 49 s (160 k-points, spin-polarised, light settings) on 4 vCPUs (Intel Xeon), summing to 3.9 min.", "r²SCAN single point, 4 runs (22 atoms, 80 k-points, spin-polarised, light settings): 25 to 52 s each on 16 vCPUs (Intel Xeon), summing to 2.5 min.", "r²SCAN relaxation, 2 runs (11 atoms): 12 s (192 k-points, 8 steps) and 24 s (375 k-points, 5 steps) on 16 vCPUs (Intel Xeon).", "r²SCAN single point with band energies (11 atoms, 192 k-points, bands at 200 k-points): 20 s on 16 vCPUs (Intel Xeon).", "Together these used 72 vCPU-minutes."]}}